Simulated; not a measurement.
{"formula": "CoCr2O4", "space_group": "Fd-3m", "property": "magnetic ordering temperature, exchange couplings and magnons", "method": {"name": "r²SCAN linear response, with a classical Monte Carlo", "program": "The DFT code and UppASD 6.0.2"}, "notes": ["These values belong to the calculated collinear order, which may well not be the real one, and another order would have others.", "The spins are turned slightly, with all the electrons free to relax, and the energy is mapped on E = −Σ J e·e over pairs of unit vectors, so a positive J favours parallel spins.", "The response leaves out the U with which the crystal was relaxed.", "The model leaves out anisotropy, which can hold a collinear order against a small gain.", "The Curie–Weiss temperature is much rougher than an ordering temperature, and can have the wrong sign where couplings compete.", "A coupling's neighbours are the number of such pairs that an atom of its first site has, on average.", "With the same couplings, quantum spins S would have mean-field and Curie–Weiss temperatures (S + 1)/S times as large as these classical ones.", "The remaining notes are on the crystal's structure and ground state.", "In our tests on oxides, the gap in r²SCAN with a U missed measured ones by 0.5 eV on average, and was about as often too wide as too narrow.", "r²SCAN+U can choose the wrong magnetic order, or give one to a crystal that really has none."], "caution": "Some of these results are doubtful; see the notes after them.", "structure": {"origin_choice": 2, "cell": {"a": 8.351}, "sites": [["Co", "8a", 0.125, 0.125, 0.125], ["Cr", "16d", 0.5, 0.5, 0.5], ["O", "32e", 0.2619, 0.2619, 0.2619]], "relaxed_in": "r²SCAN+U (U = 2.3 eV on Co and 1 eV on Cr)", "starting_structure": "a measured one from the Crystallography Open Database"}, "values": {"curie_temperature_K": null, "mean_field_temperature_K": null, "curie_weiss_temperature_K": -374, "model_keeps_the_order": false, "magnon_bandwidth_meV": null, "mean_spins_with_what_they_induce_μB": {"Co": 2.86, "Cr": 2.93}, "chief_couplings": [{"pair": "Cr–Cr", "distance_Å": 2.95, "neighbours": 6, "spins": "parallel", "J_meV": -7.1}, {"pair": "Cr–Cr", "distance_Å": 5.11, "neighbours": 12, "spins": "parallel", "J_meV": 0.25}, {"pair": "Co–Cr", "distance_Å": 3.46, "neighbours": 12, "spins": "opposed", "J_meV": -8.5}, {"pair": "Co–Co", "distance_Å": 3.62, "neighbours": 4, "spins": "parallel", "J_meV": -1.2}]}, "measured": ["The measured magnetic order is ferrimagnetic, in a conical pattern, by neutron scattering, on a single crystal, at low temperature (quoted by Kassem et al., arXiv:2305.17856, 2023).", "The measured Curie temperature is 94 K, from the heat capacity, on a polycrystal (Lawes et al., arXiv:cond-mat/0603307, 2006).", "The measured Weiss temperature is −600 K, on a bulk sample (quoted by Kassem et al., arXiv:2305.17856, 2023).", "A real order can be non-collinear, or repeat over a longer distance than any of the few arrangements that are calculated.", "A measured Weiss temperature is the intercept of a fit, and depends on the range that is fitted and on the crystal field as well as on the exchange.", "Measured: Curie-Weiss temperature -650 K (spinel)."], "ground_state": {"method": "r²SCAN+U", "program": "dft", "energy_above_hull_meV_per_atom": 0, "magnetic_order": "ferrimagnetic"}, "notes_on_the_results": {"notes": ["In this calculation it is an insulator.", "All of one atom's couplings add up to: Co +100, Cr +10.3 meV. In such a sum each counts as positive where it favours this order. The model fades them out between 7 and 14 Å, and each sum is of the faded ones, though the chief couplings are given whole. In the model, parallel spins lie 69 meV per spin above this order, with the structure held.", "Cooled in UppASD, the model ends in a spiral or canted state, 0.75 meV per spin below this order. That gain is 3.6% of the cooled state's energy. In that state the Cr–Cr pairs at 2.95 Å that are parallel in this order have a mean cosine of +0.50, and the Co–Cr pairs at 3.46 Å that are opposed in this order have a mean cosine of −0.82.", "In a classical Monte Carlo (UppASD) the cooled state orders at 139 K, against 207 K in mean field. Since that state isn't the collinear order that was calculated, neither of its temperatures is given as a value. Couplings from small turns may not hold so far from the calculated order, so they suggest only that turning some spins would lower it. In a ferrimagnet the Curie–Weiss temperature describes only the susceptibility far above the transition, and says little about the transition itself.", "The response is on a k-mesh of 125 points, with a smearing of 0.05 eV.", "For Cr, Mn, Fe and Ni, r²SCAN's couplings are usually too strong (judging by Alaei et al., arXiv:2504.15764). Classical spins order too low, which partly hides that in the temperature."]}, "run_times": {"this_property": ["r²SCAN single point (14 atoms, 5×5×5 k-mesh, spin-polarised, light settings): 11 s on 4 vCPUs (Intel Xeon).", "r²SCAN single point with exchange couplings (14 atoms, 5×5×5 k-mesh, spin-polarised): 6.4 min on 4 vCPUs (Intel Xeon).", "UppASD, classical Heisenberg Monte Carlo temperature scan with the model's ground state (6 spins and 1,434 couplings per cell, supercells of some thousands of spins): 3.5 min on 2 vCPUs (AMD EPYC).", "Together these used 33 vCPU-minutes."]}}